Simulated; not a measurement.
{"step": "CH3OH* → CH2OH* + H*", "covered_by": "acac*, 5 in the cell, or 3.1 a nm²", "abbreviations": {"acac": "acetylacetonate, C5H7O2"}, "face": "Ir(111)", "about": "Part of a network of reactions for the thermal atomic layer deposition of Ir on itself. The slab was cut from the crystal at rev-vdW-DF2's lattice (a = 3.859 Å), and is 11.1 Å thick, with its lowest 67% of atoms held. In rev-vdW-DF2's tests of this slab with Cl, CO and an adatom, a finer k-mesh than the energies' moved an energy of adsorption by up to 0.02 eV (1.0%), a wider cell (where the site was the same) by 0.05 eV (2.3%), and more held layers by 0.06 eV (2.9%), where the percentages are of those energies' mean size.", "method": "Plane-wave PAW DFT in our DFT code. rev-vdW-DF2 made the structures and vibrations, from starts that learned potentials proposed, and r²SCAN+rVV10, optB88-vdW and RPBE are single points on those structures. optB88-vdW is close kin to rev-vdW-DF2, so their agreement shows little. RPBE has no dispersion, so it binds large fragments too weakly, to the slab and to each other. A star marks what is adsorbed. Energies are electronic, with no zero-point energy unless they say so. PET-MAD ran with D3 dispersion. The slab is Ir150, with its lowest 100 atoms held, in a cell of 1.61 nm² by 30 Å, with a dipole correction. Its k-mesh is 2×2 shifted for structures and 3×3 shifted for energies, which are extrapolated from a Gaussian smearing of 0.2 eV. Each energy had a search for lower electronic states. rev-vdW-DF2's also tested for a magnet, and the other methods have spin only where it found one. In a bond or a structure the slab's atoms are marked (s) and the layer's (l), and z is from the slab's highest atom under the layer alone. Atoms count as bonded within 1.22 times the sum of their covalent radii plus 0.1 Å, and hollows of different stacking aren't told apart. Wavenumbers are with the slab held still, so by the reduced mass the stretch of a bond to one of its atoms is too low, by up to about half where that atom is much the lighter. The layer is held still too, so the stretch of a heavy atom's bond to one of its light atoms can be several times too low. The layer's copies are spectators, and whatever the equation names is added to them. Every structure has that same count, which stay whole on the slab but are arranged anew, and its energy is taken against the layer alone, as its own search arranged it, which needn't be the lowest way. What is added can squeeze the spectators into the rest of a small cell, which can cost more than on a wide face at this coverage. Only a metal atom that is added, bare or in a complex, may bond to spectators, and not if one of its ligands is their like. Any other bond to one counts as another species, and so as another step. Whether such a layer would form, or last at a process's temperature, isn't tested here. Each reactant and product is at its lowest found, in a cell of its own with the whole layer.", "the_layer_alone_in_rev-vdW-DF2": {"copies_by_their_bonds": {"C to 1 Ir; O to 1 Ir (×2)": 3, "C to 1 Ir (×2); O to 1 Ir (×2)": 2}}, "search": "The learned potential PET-MAD began 18 scans and 40 guesses with the bonds half made, tried tops in 64 further arrangements of the spectators, and refined the lowest. DFT tried 2 of its lowest paths, and a lower one may exist. Moves between sites, of the spectators too, are taken to be faster than the step.", "known_errors": ["Against 15 barriers of small molecules on Ru, Rh, Ir and NiAl, derived from measurements (three are those of functionals that match molecular beams, one of them RPBE), the mean absolute error was 0.41 eV (46% of the mean size) in rev-vdW-DF2, 0.50 (55%) in r²SCAN+rVV10, 0.35 (39%) in optB88-vdW and 0.16 (18%) in RPBE. On average rev-vdW-DF2 put the 7 from the gas 0.56 eV (77%) too low, the 5 splittings on the surface 0.29 eV (31%) too low and the 3 recombinations 0.28 eV (22%) too high. In rev-vdW-DF2, 29 differences between them of over 0.2 eV (0.87 on average) were 58% off, and 86% had the right sign. So rev-vdW-DF2 missed our pass mark (0.2 eV and 25%, with differences under 50% off and 85% right in sign). RPBE met it. Trends between faces are barely tested. No measured case had a halogen, a precursor or a large ligand, or was on Mo or a silicide.", "That check is of clean faces. Among spectators only two values were checked, water's binding among O on Ru and CO's barrier to burning among O on Rh (with 0.44 of a layer, against the measured 0.5), and the mean absolute error was 0.18 eV (20% of the mean size) in rev-vdW-DF2, 0.33 (37%) in r²SCAN+rVV10, 0.18 (21%) in optB88-vdW and 0.27 (30%) in RPBE. These are too few for a pass.", "A lower arrangement may exist. A fragment that is no step's reactant has seldom had such a start.", "Of 161 random states and tops on covered faces, a search twice as long from another seed found one lower by over 0.1 eV for 29 (18%), by 1.12 eV at most, and only a higher one for 25. It found one for 1 of the 2 that had none.", "In 14 random cases with no spin in the narrower cells, VASP's r²SCAN+rVV10 gave the saddles' heights over their two ends within 0.008 eV of this program's on average (1.0% of their mean size), and 0.04 eV at worst."], "outcome": "The top is a saddle that was converged on DFT's forces, with a negative curvature along its mode. DFT relaxations from its two sides gave the structures before and after it. Those could stop at 0.05 eV/Å, so either may be a shelf and no true minimum.", "top_above_the_reactants_eV": {"covered": {"rev-vdW-DF2": 1.35, "r²SCAN+rVV10": 1.18, "optB88-vdW": 1.38, "RPBE": 2.1, "range": "0.92 eV, 61% of their mean size (0.20 eV without RPBE)"}, "clean": {"rev-vdW-DF2": 0.72, "r²SCAN+rVV10": 0.75, "optB88-vdW": 0.81, "RPBE": 0.75}}, "top_above_the_free_molecule_eV": {"covered": {"rev-vdW-DF2": 0.91, "r²SCAN+rVV10": 0.66, "optB88-vdW": 0.87, "RPBE": 2.18, "range": "1.52 eV, 132% of their mean size (0.25 eV without RPBE)", "signs": "agree"}, "clean": {"rev-vdW-DF2": 0.02, "r²SCAN+rVV10": -0.15, "optB88-vdW": 0.08, "RPBE": 0.71}}, "top_above_the_products_eV": {"covered": {"rev-vdW-DF2": 1.4, "r²SCAN+rVV10": 1.41, "optB88-vdW": 1.12, "RPBE": 0.79, "range": "0.62 eV, 53% of their mean size (0.29 eV without RPBE)"}, "clean": {"rev-vdW-DF2": 0.95, "r²SCAN+rVV10": 1.07, "optB88-vdW": 0.97, "RPBE": 0.76}}, "reaction_energy_eV": {"covered": {"rev-vdW-DF2": -0.06, "r²SCAN+rVV10": -0.23, "optB88-vdW": 0.26, "RPBE": 1.31, "range": "1.54 eV, 331% of their mean size (0.49 eV without RPBE)", "signs": "differ"}, "clean": {"rev-vdW-DF2": -0.22, "r²SCAN+rVV10": -0.32, "optB88-vdW": -0.16, "RPBE": -0.01}}, "rise_of_the_top_from_the_clean_face_eV": {"rev-vdW-DF2": 0.89, "r²SCAN+rVV10": 0.81, "optB88-vdW": 0.79, "RPBE": 1.47, "range": "0.68 eV, 69% of their mean size (0.10 eV without RPBE)", "signs": "agree"}, "rates": {"about": "By transition-state theory, at kT/h over the highest in free energy of the top and the two sides, with no tunnelling, diffusion or count of equivalent paths. Where two fragments meet, a constant is per site, and is to be multiplied by both coverages. The adsorbate's atoms vibrate harmonically on a rigid slab, with imaginary modes and those under 50 cm⁻¹ raised to that, which understates the entropy of what is loosely bound. They leave out the layer's own vibrations and the entropy of its arrangements.", "°C": [200, 300, 400], "forward": {"rev-vdW-DF2_zero_point_change_to_the_top_eV": -0.11, "rev-vdW-DF2_prefactor_over_the_top_at_300_°C_per_s": "3.9e+10", "log10_rate_constant_per_s": {"rev-vdW-DF2": [-2.5, -0.3, 1.3], "r²SCAN+rVV10": [-0.8, 1.2, 2.5], "optB88-vdW": [-2.9, -0.6, 1.0], "RPBE": [-10.6, -6.9, -4.3], "range": [9.8, 8.1, 6.8], "range_without_RPBE": [2.1, 1.8, 1.5]}}, "backward": {"rev-vdW-DF2_zero_point_change_to_the_top_eV": -0.06, "rev-vdW-DF2_prefactor_over_the_top_at_300_°C_per_s": "7.9e+12", "log10_rate_constant_per_s": {"rev-vdW-DF2": [-1.5, 1.1, 2.8], "r²SCAN+rVV10": [-1.5, 1.0, 2.8], "optB88-vdW": [1.5, 3.5, 4.9], "RPBE": [5.0, 6.4, 7.4], "range": [6.5, 5.4, 4.6], "range_without_RPBE": [3.0, 2.5, 2.1]}}, "from_the_gas": {"about": "Of an ideal gas that is trapped at every collision, and then either leaves or takes this step, on 15 sites a nm². It assumes a free way to where the path begins, which may be a ready hole in the layer, so the real chance may be orders of magnitude lower.", "collisions_per_site_and_s_at_10_Pa": [14000.0, 13000.0, 12000.0], "log10_chance_per_collision_if_the_way_in_is_free": {"rev-vdW-DF2": [-14.2, -12.6, -11.4], "r²SCAN+rVV10": [-11.6, -10.4, -9.6], "optB88-vdW": [-13.8, -12.2, -11.1], "RPBE": [-27.7, -23.7, -20.9], "range": [16.1, 13.3, 11.3], "range_without_RPBE": [2.6, 2.2, 1.8]}}}, "in_rev-vdW-DF2": {"apart": {"CH3OH*": "it lies clear of the slab", "CH2OH*": "C to 1 Ir; O to 1 Ir", "H*": "H to 1 Ir"}, "along_the_path": {"before": {"eV_against_the_top_on_the_structures_mesh": -0.7, "parting_C1–H2_Å": 1.11, "bonded": "O to 1 Ir"}, "top": {"eV_against_the_top_on_the_structures_mesh": 0.0, "parting_C1–H2_Å": 1.45, "bonded": "C to 1 Ir; H to 1 Ir; O to 1 Ir"}, "after": {"eV_against_the_top_on_the_structures_mesh": -0.72, "parting_C1–H2_Å": 2.4, "bonded": "C to 1 Ir; H to 2 Ir; O to 1 Ir"}}, "at_the_top": {"bonds_to_the_slab_Å": {"C1–Ir(s)": [2.29], "H2–Ir(s)": [1.64], "O5–Ir(s)": [2.23]}, "own_bonds_Å": {"C1–H3": 1.09, "C1–H4": 1.1, "C1–O5": 1.42, "O5–H6": 1.02}, "bader_charge_e": 0.1, "bader_charges_e": {"C1": 0.36, "H2": 0.06, "H3": 0.07, "H4": 0.05, "O5": -1.06, "H6": 0.63}, "work_function_eV": {"the_layer_alone": 3.24, "with_it": 3.06}, "wavenumbers_cm-1": "759i 207 221 314 330 433 546 843 949 993 1110 1194 1366 1397 2032 2741 2932 3019", "to_the_nearest_spectators_Å": ["H6–O(l) 1.59", "H3–H(l) 2.13", "H4–H(l) 2.20"], "structure_Å": "C1 0.00 0.00 2.10; H2 -1.23 -0.38 1.45; H3 0.94 -0.56 2.14; H4 -0.58 -0.18 3.03; O5 0.29 1.39 1.98; H6 -0.58 1.88 2.22; Ir(s) -0.56 -0.63 -0.03; Ir(s) 0.75 1.73 -0.17; O(l) -2.06 1.89 2.79; H(l) 1.75 -2.36 2.95; H(l) -2.76 -0.35 3.27"}}, "notes": ["CH3OH* is bound differently on the clean face (O to 1 Ir), so the two faces' values are of unlike states.", "Some of the clean face's values are from a cell of another width."], "run_times": ["a search for a fragment's layers with the learned potential PET-MAD (276 atoms): 7,503 s on 16 vCPUs (AMD EPYC).", "anneals by molecular dynamics, and relaxations with a learned potential, and not DFT (220 atoms): 168 s on one shared H100.", "relaxations with a learned potential, and not DFT (220 atoms): 5 s on one shared H100.", "rev-vdW-DF2 relaxation of a slab in our DFT code, 5 runs (220 atoms): 433 to 2,324 s each on 16 vCPUs (AMD EPYC, Intel Xeon).", "a run of our DFT code that needed more memory (220 atoms): 724 s on 32 vCPUs (AMD EPYC).", "rev-vdW-DF2 single point on a slab in our DFT code, with a search for lower electronic states (220 atoms): 925 s on 60 vCPUs (Intel Xeon).", "a search for a fragment's poses with the learned potential PET-MAD (156 atoms): 362 s on 16 vCPUs (AMD EPYC).", "a search for a step's saddles with the learned potential PET-MAD, 2 runs (156 to 226 atoms): 3,658 to 5,400 s each on 16 vCPUs (Intel Xeon).", "a search for a fragment's poses among spectators with the learned potential PET-MAD (226 atoms): 2,081 s on 16 vCPUs (Intel Xeon).", "rev-vdW-DF2 search for a saddle and its ends in our DFT code, with the learned potential PET-MAD choosing the steps (226 atoms): 3,417 s on 16 vCPUs (Intel Xeon).", "rev-vdW-DF2 single point on a slab in our DFT code, with a search for lower electronic states, 2 runs (220 to 226 atoms): 1,090 to 3,268 s each on 32 vCPUs (AMD EPYC, Intel Xeon).", "r²SCAN+rVV10 single point on a slab in our DFT code, with a search for lower electronic states, 2 runs (220 to 226 atoms): 445 to 532 s each on 32 vCPUs (AMD EPYC).", "optB88-vdW single point on a slab in our DFT code, with a search for lower electronic states, 2 runs (220 to 226 atoms): 163 to 193 s each on 32 vCPUs (AMD EPYC, Intel Xeon).", "RPBE single point on a slab in our DFT code, with a search for lower electronic states, 2 runs (220 to 226 atoms): 128 to 163 s each on 32 vCPUs (AMD EPYC).", "rev-vdW-DF2 single point on a slab in our DFT code, with a search for lower electronic states (220 atoms): 176 s on 16 vCPUs (AMD EPYC).", "rev-vdW-DF2 force constants of an adsorbate by finite differences in our DFT code (226 atoms): 3,889 s on 16 vCPUs (Intel Xeon)."]}